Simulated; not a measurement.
{"formula": "YSc2NiCu2Al3", "space_group": "Amm2", "property": "Bader charges", "method": {"name": "r²SCAN, with Bader's analysis of the density", "program": "our DFT code", "known_error": "In our tests on over 100 crystals, our DFT code's and VASP's mean charges of an element differed by 0.01 e in the median, and by about 0.3 e at most, in perchlorates, where our DFT code's match a calculation with all the electrons."}, "notes": ["A Bader charge is not an oxidation state: in a salt it's usually smaller, and in an alloy it also counts how the atoms share the space.", "Our own script averages the atoms' charges, and gives any maximum of the density on a bond between two like atoms of a non-metal or metalloid to those atoms.", "Electrons between the atoms, as in an electride, count as an atom's unless the density has a maximum there."], "structure": {"cell": {"a": 3.94, "b": 11.667, "c": 6.726}, "sites": [["Y", "2a", 0, 0, 0], ["Sc", "4d", 0, 0.2036, 0.3854], ["Ni", "2a", 0, 0, 0.576], ["Cu", "4e", 0.5, 0.1723, 0.0892], ["Al", "2b", 0.5, 0, 0.3539], ["Al", "4e", 0.5, 0.1193, 0.7013]], "relaxed_in": "r²SCAN", "starting_structure": "a calculated one from the Open Quantum Materials Database"}, "values": {"mean_charges_e": {"Y": 1.57, "Sc": 1.53, "Ni": -2.99, "Cu": -1.86, "Al": 0.69}, "mean_basin_volumes_Å3": {"Y": 15.3, "Sc": 11.8, "Ni": 26.1, "Cu": 24.1, "Al": 13.8}}, "ground_state": {"method": "r²SCAN", "program": "our DFT code", "energy_above_hull_meV_per_atom": 18, "magnetic_order": "none"}, "run_times": {"this_property": ["Our DFT code, r²SCAN single point with Bader charges (9 atoms, 540 k-points): 56 s on 4 vCPUs (Intel Xeon)."]}}